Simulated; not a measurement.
{"step": "MoF6* + H* → MoF5* + HF*", "covered_by": "H*, 12 in the cell, or 10.8 a nm²", "face": "Mo(321)", "about": "Part of a network of reactions for the thermal atomic layer deposition of Mo on itself. The slab was cut from the crystal at rev-vdW-DF2's lattice (a = 3.149 Å), and is 8.2 Å thick, with its lowest 45% of atoms held. It has narrow (110) terraces, between close-packed steps. In rev-vdW-DF2's tests of this slab with Cl, CO and an adatom, a finer k-mesh than the energies' moved an energy of adsorption by up to 0.02 eV (0.9%), a wider cell (where the site was the same) by 0.010 eV (0.5%), and more held layers by 0.007 eV (0.4%), where the percentages are of those energies' mean size.", "method": "Plane-wave PAW DFT in our DFT code. rev-vdW-DF2 made the structures and vibrations, from starts that learned potentials proposed, and r²SCAN+rVV10, optB88-vdW and RPBE are single points on those structures. optB88-vdW is close kin to rev-vdW-DF2, so their agreement shows little. RPBE has no dispersion, so it binds large fragments too weakly, to the slab and to each other. A star marks what is adsorbed. Energies are electronic, with no zero-point energy unless they say so. PET-MAD ran with D3 dispersion. The slab is Mo66, with its lowest 30 atoms held, in a cell of 1.11 nm² by 25 Å, with a dipole correction. Its k-mesh is 2×2 shifted for structures and 3×3 for energies, which are extrapolated from a Gaussian smearing of 0.2 eV. Each energy had a search for lower electronic states. rev-vdW-DF2's also tested for a magnet, and the other methods have spin only where it found one. In a bond or a structure the slab's atoms are marked (s) and the layer's (l), and z is from the slab's highest atom under the layer alone. Atoms count as bonded within 1.22 times the sum of their covalent radii plus 0.1 Å, and hollows of different stacking aren't told apart. Wavenumbers are with the slab held still, so by the reduced mass the stretch of a bond to one of its atoms is too low, by up to about half where that atom is much the lighter. The layer is held still too, so the stretch of a heavy atom's bond to one of its light atoms can be several times too low. The layer's copies are spectators, and whatever the equation names is added to them. Every structure has that same count, which stay whole on the slab but are arranged anew, and its energy is taken against the layer alone, as its own search arranged it, which needn't be the lowest way. What is added can squeeze the spectators into the rest of a small cell, which can cost more than on a wide face at this coverage. Only a metal atom that is added, bare or in a complex, may bond to spectators, and not if one of its ligands is their like. Any other bond to one counts as another species, and so as another step. Whether such a layer would form, or last at a process's temperature, isn't tested here. Each reactant and product is at its lowest found, in a cell of its own with the whole layer. But MoF6* was sought by landing the free molecule, so a lower form may lie behind a barrier. A path may pass through such a form, and the values still count from the given one.", "the_layer_alone_in_rev-vdW-DF2": {"copies_by_their_bonds": {"H to 3 Mo": 6, "H to 2 Mo": 6}}, "search": "The learned potential PET-MAD began 36 scans and 80 guesses with the bonds half made, tried tops in 32 further arrangements of the spectators, and refined the lowest. DFT tried 1 of its lowest paths, and a lower one may exist. Moves between sites, of the spectators too, are taken to be faster than the step.", "known_errors": ["Against 15 barriers of small molecules on Ru, Rh, Ir and NiAl, derived from measurements (three are those of functionals that match molecular beams, one of them RPBE), the mean absolute error was 0.41 eV (46% of the mean size) in rev-vdW-DF2, 0.50 (55%) in r²SCAN+rVV10, 0.35 (39%) in optB88-vdW and 0.16 (18%) in RPBE. On average rev-vdW-DF2 put the 7 from the gas 0.56 eV (77%) too low, the 5 splittings on the surface 0.29 eV (31%) too low and the 3 recombinations 0.28 eV (22%) too high. In rev-vdW-DF2, 29 differences between them of over 0.2 eV (0.87 on average) were 58% off, and 86% had the right sign. So rev-vdW-DF2 missed our pass mark (0.2 eV and 25%, with differences under 50% off and 85% right in sign). RPBE met it. Trends between faces are barely tested. No measured case had a halogen, a precursor or a large ligand, or was on Mo or a silicide.", "In all 26 whole reactions that were checked against tabulated enthalpies (of metal halides, carbonyls and RuO₄), all four methods put the way from the gaseous precursor to the film too far uphill, by a mean 1.6 to 1.9 eV a molecule (47% to 57% of the mean size). Their spread doesn't show this error, and how it's shared among the steps is unknown.", "That check is of clean faces. Among spectators only two values were checked, water's binding among O on Ru and CO's barrier to burning among O on Rh (with 0.44 of a layer, against the measured 0.5), and the mean absolute error was 0.18 eV (20% of the mean size) in rev-vdW-DF2, 0.33 (37%) in r²SCAN+rVV10, 0.18 (21%) in optB88-vdW and 0.27 (30%) in RPBE. These are too few for a pass.", "A lower arrangement may exist. A fragment that is no step's reactant has seldom had such a start.", "Of 161 random states and tops on covered faces, a search twice as long from another seed found one lower by over 0.1 eV for 29 (18%), by 1.12 eV at most, and only a higher one for 25. It found one for 1 of the 2 that had none.", "In 14 random cases with no spin in the narrower cells, VASP's r²SCAN+rVV10 gave the saddles' heights over their two ends within 0.008 eV of this program's on average (1.0% of their mean size), and 0.04 eV at worst."], "outcome": "On the lowest proposed path DFT couldn't converge this step's saddle, so the barrier is only an estimate, which may be too high or too low. The top is no stationary point: DFT relaxed it with its reacting coordinates held where PET-MAD's path was highest, and with springs on any other bond within the adsorbate that was about to part. ", "in_rev-vdW-DF2": {"apart": {"MoF6*": "Mo to 3 Mo; F to 2 Mo (×3)", "H*": "H to 3 Mo"}, "at_the_top": {"bonds_to_the_slab_Å": {"Mo1–Mo(s)": [2.5, 3.06, 3.29], "F5–Mo(s)": [2.27, 2.44], "F6–Mo(s)": [2.19, 2.31], "F7–Mo(s)": [2.13, 2.15], "H8–Mo(s)": [2.11]}, "own_bonds_Å": {"Mo1–F2": 1.87, "Mo1–F3": 1.85, "Mo1–F4": 1.89, "Mo1–F6": 2.13, "Mo1–F7": 2.42, "F5–H8": 1.2}, "bader_charge_e": -1.73, "bader_charges_e": {"Mo1": 1.88, "F2": -0.6, "F3": -0.56, "F4": -0.61, "F5": -0.66, "F6": -0.71, "F7": -0.68, "H8": 0.21}, "work_function_eV": {"the_layer_alone": 5.1, "with_it": 5.56}, "to_the_nearest_spectators_Å": ["H8–H(l) 1.69", "F6–H(l) 2.31", "F2–H(l) 2.72"]}}, "notes": ["The clean face's top is no saddle."], "doubts": ["Some of these results are doubtful; see the notes after them."], "notes_on_the_results": {"doubts": ["In rev-vdW-DF2 1 of 5 starts of MoF6* didn't stay as they were. The lowest of those became MoF4* + 2 F*, 0.99 eV below the given state, which may be short-lived.", "In MoF6* one Mo–F bond is 2.37 Å, against another's 1.85, so that ligand has nearly left."]}, "run_times": ["a search for a fragment's layers with the learned potential PET-MAD (92 atoms): 1,230 s on 16 vCPUs (AMD EPYC).", "anneals by molecular dynamics, and relaxations with a learned potential, and not DFT (78 atoms): 112 s on one shared H100.", "relaxations with a learned potential, and not DFT (78 atoms): 1 s on one shared H100.", "rev-vdW-DF2 relaxation of a slab in our DFT code, 4 runs (78 atoms): 66 to 80 s each on 16 vCPUs (AMD EPYC).", "rev-vdW-DF2 single point on a slab in our DFT code, with a search for lower electronic states, 4 runs (78 to 86 atoms): 27 to 819 s each on 16 vCPUs (AMD EPYC, Intel Xeon).", "a search for a fragment's poses with the learned potential PET-MAD (73 atoms): 2,243 s on 16 vCPUs (Intel Xeon).", "a search for a step's saddles with the learned potential PET-MAD, 2 runs (74 to 86 atoms): 2,419 to 3,745 s each on 16 vCPUs (AMD EPYC).", "a search for a fragment's poses among spectators with the learned potential PET-MAD (85 atoms): 651 s on 16 vCPUs (Intel Xeon).", "rev-vdW-DF2 search for a saddle and its ends in our DFT code, with the learned potential PET-MAD choosing the steps (86 atoms): 2,375 s on 16 vCPUs (AMD EPYC).", "r²SCAN+rVV10 single point on a slab in our DFT code, with a search for lower electronic states, 2 runs (78 to 86 atoms): 158 to 192 s each on 16 vCPUs (AMD EPYC).", "optB88-vdW single point on a slab in our DFT code, with a search for lower electronic states, 2 runs (78 to 86 atoms): 53 to 85 s each on 16 vCPUs (AMD EPYC).", "RPBE single point on a slab in our DFT code, with a search for lower electronic states, 2 runs (78 to 86 atoms): 73 to 94 s each on 16 vCPUs (Intel Xeon).", "rev-vdW-DF2 force constants of an adsorbate by finite differences in our DFT code, 2 runs (86 atoms): 422 to 511 s each on 16 vCPUs (AMD EPYC)."]}